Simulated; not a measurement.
{"material": "amorphous As₁₉Se₄₇Te₃₄", "family": "infrared chalcogenide glasses", "design": {"base": "Se", "second": "As", "second_percent": 19, "third": "Te", "third_percent": 34, "fourth": null, "fourth_percent": 0}, "nominal_atomic_percent": {"As": 19.0, "Se": 47.0, "Te": 34.0}, "method": "One cell of this glass. A learned potential (a NEP) made a melt of about 100 atoms at 1400 K. The DFT code then cooled it on r²SCAN+rVV10's own forces, from 1200 to 300 K at 14 K/ps under 0.3 GPa, at Γ, with large-core PAW datasets, a cutoff of 300 eV, a smearing of 0.15 eV, steps of 10 fs and a loose convergence of the electrons. It then relaxed the atoms and the volume at 0 K, with its usual datasets. One cell's values scatter about the glass's. The load was chosen to bring six trial glasses near their measured densities when a learned potential cooled them. So fast a quench leaves more disorder than a real glass has, and the composition may really crystallise or unmix. The DFT code calculated the cells in r²SCAN+rVV10 at Γ, without spin. A cell counts as relaxed if no force is over 0.15 eV/Å. A learned potential proposes how the ions follow a strain or a field, and directions in which it slides are pinned. That can leave one cell's modulus a fifth too high. The moduli are Voigt's averages, an upper bound. Neighbours are counted within 0.4 Å of the sum of their covalent radii but not across four-membered rings, and their means are over the atoms. The mean bond length averages each kind of bond's median. The formation energy is from the elements' crystals, in the same build and at the same cutoff but on their own k-meshes, with no correction. The electrons' responses are plain r²SCAN's. ε∞ and the Born charges are by perturbation theory, on a shifted 2×2×2 mesh. The spectrum is the DFT code's, of independent electrons on a 2×2×2 mesh, with the empty bands raised by HSE06's shift. Tauc's line is fitted where α is 100,000 to 400,000 per cm. The index is at 1550 nm, from that spectrum alone. The index leaves out the defects' absorption, below the Tauc gap or under 0.25 eV in r²SCAN. From that cut up to the foot of the range of Tauc's fit, or to 0.2 eV above the cut if that is higher, ε₂ is capped by a curve of Tauc's form, (1 − cut/E)², which is scaled to meet the spectrum there, so that ε₂ falls to zero with no step. That shape is a choice. The cut, and the share of ε₂ that the cap keeps, are the whole glass's. A nearly gapless cell's index can be a fifth from the others'. In plain r²SCAN this cell's gap is 1.12 eV at Γ, but 1.02 eV on the spectrum's mesh, so a gap at Γ overstates its band gap.", "check_against_measurements": "None of these values has been checked against measurements.", "atoms_in_the_cell": {"As": 20, "Se": 48, "Te": 35}, "density_g_per_cm3": 4.819, "youngs_modulus_gpa": null, "mean_coordination": 2.252, "mean_bond_length_angstrom": 2.53, "formation_energy_ev_per_atom": 0.03, "static_dielectric_constant": 13.807, "refractive_index": 3.135, "tauc_gap_ev": null, "bulk_modulus_gpa": null, "shear_modulus_gpa": null, "electronic_dielectric_constant": 9.766, "hse06_gap_between_levels_at_gamma_ev": 1.546, "failures": [], "structure_relaxed_by_dft": {"cubic_cell_side_angstrom": 14.979, "positions_angstrom": {"As": [[3.686, 3.559, 11.586], [11.56, 3.498, 7.29], [7.296, 1.396, 9.844], [11.26, 6.1, 11.292], [11.688, 14.31, 2.698], [5.678, 4.452, 8.494], [6.262, 2.15, 0.97], [14.003, 6.163, 6.412], [7.416, 7.87, 3.818], [1.319, 8.307, 2.531], [4.694, 13.152, 1.313], [3.187, 13.417, 8.618], [4.564, 6.44, 2.656], [13.807, 11.168, 2.999], [6.64, 8.678, 10.886], [2.432, 11.764, 13.691], [10.771, 2.715, 9.585], [10.981, 12.718, 8.97], [12.426, 0.625, 12.403], [6.812, 4.002, 2.498]], "Se": [[10.002, 4.063, 4.113], [9.751, 11.36, 7.384], [6.108, 10.538, 12.222], [12.242, 6.699, 4.909], [6.655, 8.583, 5.984], [1.301, 8.245, 10.501], [8.867, 6.509, 11.043], [10.141, 14.898, 12.126], [3.591, 11.026, 0.696], [8.984, 9.714, 3.731], [6.013, 13.534, 14.327], [13.691, 13.57, 12.104], [5.443, 8.725, 2.677], [12.341, 13.824, 4.979], [6.746, 14.026, 10.099], [4.819, 7.064, 11.255], [3.658, 1.657, 13.165], [13.341, 12.965, 1.499], [2.61, 2.407, 9.771], [2.48, 11.31, 9.491], [7.214, 0.354, 2.246], [2.596, 6.693, 1.288], [12.604, 1.574, 2.533], [9.152, 4.171, 1.919], [8.561, 8.22, 14.301], [8.087, 4.272, 11.069], [12.742, 1.406, 10.107], [14.172, 8.227, 7.648], [1.743, 13.909, 14.582], [9.371, 0.943, 8.695], [5.053, 11.538, 4.816], [11.87, 8.325, 10.645], [9.79, 1.788, 4.716], [12.051, 11.532, 4.641], [9.649, 9.352, 10.255], [10.307, 9.676, 14.972], [0.855, 11.929, 4.169], [12.816, 5.267, 8.376], [12.985, 11.385, 9.157], [13.01, 1.604, 6.843], [4.034, 1.827, 1.932], [13.732, 9.758, 12.97], [1.885, 4.883, 12.458], [14.124, 7.636, 1.62], [5.857, 5.512, 0.864], [3.07, 14.838, 4.932], [3.883, 9.952, 8.162], [1.605, 7.254, 4.68]], "Te": [[8.369, 3.47, 13.46], [0.666, 3.953, 9.086], [4.322, 14.306, 10.879], [0.224, 1.93, 1.175], [8.42, 7.339, 7.33], [5.998, 13.133, 6.661], [8.671, 13.267, 6.044], [7.309, 1.292, 4.634], [10.875, 8.805, 2.331], [0.945, 14.827, 12.354], [2.75, 3.107, 0.132], [3.615, 3.834, 4.882], [9.99, 11.69, 11.208], [5.732, 1.926, 7.769], [14.492, 7.437, 12.1], [14.67, 3.706, 11.685], [7.725, 4.731, 6.892], [0.92, 9.326, 6.057], [0.484, 10.297, 14.74], [6.263, 10.42, 8.907], [3.031, 8.372, 12.394], [14.391, 12.465, 7.337], [6.533, 11.942, 2.8], [0.778, 14.55, 8.581], [11.185, 3.455, 13.865], [11.503, 6.201, 13.932], [9.764, 14.697, 14.681], [14.347, 1.939, 4.68], [1.535, 14.142, 3.039], [3.669, 5.432, 7.08], [8.311, 12.357, 14.74], [6.348, 9.476, 14.598], [13.269, 5.545, 2.762], [2.069, 1.866, 6.243], [14.067, 4.14, 14.96]]}}, "notes_on_the_results": {"why_null": "Values of tauc_gap_ev that aren't known to be sound are left out. Values of youngs_modulus_gpa, bulk_modulus_gpa and shear_modulus_gpa that aren't known to be sound are left out."}, "run_times": ["melt and quench on a learned NEP in LAMMPS, and an anneal on PET-MAD-S 1.6, of which only 4 hot melts are used here, 6 runs (97 to 103 atoms): 700 to 792 s each on 4 vCPUs (AMD EPYC).", "r²SCAN+rVV10 dynamics in the DFT code, for one of a quench's four stages, 16 runs (97 to 103 atoms): 161 to 307 s each on one H100.", "r²SCAN+rVV10 relaxation, 4 runs (97 to 103 atoms): 186 to 811 s each on 8 vCPUs (AMD EPYC, Intel Xeon).", "r²SCAN optical spectrum and HSE06 levels in the DFT code, 4 runs (97 to 103 atoms): 152 to 358 s each on 16 vCPUs (AMD EPYC, Intel Xeon).", "r²SCAN+rVV10 elastic constants in the DFT code, with the ions' moves proposed by the learned potential PET-MAD-S 1.6, 4 runs (97 to 103 atoms): 213 to 479 s each on 16 vCPUs (AMD EPYC, Intel Xeon).", "r²SCAN response to a field in the DFT code, 3 runs (97 to 103 atoms): 25 to 26 s each on one H100.", "r²SCAN+rVV10 force constants in the DFT code, along moves proposed by the learned potential PET-MAD-S 1.6, 3 runs (97 to 103 atoms): 143 to 183 s each on 16 vCPUs (AMD EPYC, Intel Xeon)."]}